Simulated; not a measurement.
{"formula": "BaAl(BO3)F2", "space_group": "P-62c", "property": "point defect", "of": {"defect": "O on F's site"}, "method": {"name": "HSE06 supercell at one k-point, with the atoms held where r²SCAN left them after a search in PBEsol, and corrected for its size", "program": "VASP 6.6.1, with our DFT code for the band gap and the permittivities, and pydefect 0.10.1 for the correction", "known_error": "This sort of defect wasn't checked systematically, but donors' levels deeper than 0.1 eV were 0.3 eV from measured ones on average, and anion vacancies' 0.5 eV."}, "notes": ["Charges from +1 to −1 were calculated, in a supercell of 64 atoms whose images lie 9.8 Å apart. There, at one mean-value k-point, away from Γ, VASP relaxed nine defect structures with PBEsol, and then, with r²SCAN, the best at each charge that the defect held. A relaxation stops, often at its first step in the second functional, once it is predicted to gain under 4 meV more in the first or 8 meV in the second, and that gain is counted. One that runs out of steps may have up to 50 meV left. The size correction (after Kumagai and Oba) uses a static permittivity of 8.7 to 9.3 by axis.", "Only the nearest neighbours are listed, so longer bonds may be left out.", "The remaining notes are on the crystal's structure and ground state.", "The gap in r²SCAN is typically 20 to 30% too narrow, by our tests."], "caution": "Some of these results are doubtful; see the notes after them.", "structure": {"cell": {"a": 4.887, "c": 9.373}, "sites": [["Ba", "2a", 0, 0, 0], ["Al", "2c", "1/3", "2/3", 0.25], ["B", "2d", "2/3", "1/3", 0.25], ["O", "6h", 0.3829, 0.0555, 0.25], ["F", "4f", "1/3", "2/3", 0.0538]], "relaxed_in": "r²SCAN", "starting_structure": "a measured one from the Crystallography Open Database"}, "values": {"host_band_gap_eV": 8.3, "stable_charges": [1, 0, -1], "transition_levels": [{"charges": "+1/0", "above_valence_band_eV": 1.84, "below_conduction_band_eV": 6.46}, {"charges": "0/-1", "above_valence_band_eV": 2.91, "below_conduction_band_eV": 5.4}]}, "ground_state": {"method": "r²SCAN", "program": "our DFT code", "energy_above_hull_meV_per_atom": 0, "magnetic_order": "none"}, "notes_on_the_results": {"notes": ["VASP then ran HSE06 on three of the defect's structures and on the perfect cell, with the atoms held. Those are the states that were stable in r²SCAN or might become so, and the hybrid hasn't tested any other charge. The valence-band top is the perfect cell's highest level, moved by r²SCAN's step from its k-point to the true top, and the gap of 8.3 eV is HSE06's by our DFT code.", "As the Fermi level rises through the gap, the defect's charge goes from +1 to 0, then −1. (+1/0) lies 1.84 eV above the valence-band top and 6.46 eV below the conduction-band bottom. (0/−1) lies 2.91 eV above the valence-band top and 5.40 eV below the conduction-band bottom.", "Counting from the valence-band top, the study from r²SCAN's energies, in the same gap, has (+1/0) at 1.69 eV; (0/−1) at 2.91 eV.", "At a charge of −1, it has 1 Al at 1.76 Å, where F had 1 Al at 1.84 Å. At a charge of 0, with one unpaired electron and 86% of the atoms' spin on one O, it has 1 Al at 1.86 Å, where F had 1 Al at 1.84 Å. At a charge of +1, it has 1 O at 1.52 Å and 1 Al at 1.80 Å, where F had 1 Al at 1.84 Å, and lies 0.8 Å off the site.", "At a charge of +1, HSE06 leaves a force of 0.7 eV/Å, net of any in the perfect cell, on an atom, so that state might gain up to some tenths of an eV by relaxing.", "HSE06 often makes so wide a gap too narrow, by a few tenths of an eV or, in the widest, by over 2 eV, so levels may lie further from one edge or both than is given, and one just inside the true gap may be missed.", "The remaining notes are on the crystal's structure and ground state.", "The crystal's relaxation began in space group P-6 with 16 atoms in the primitive cell, and ended within 0.03 Å of the higher symmetry of space group P-62c."]}, "run_times": {"this_property": ["Our DFT code, r²SCAN single point (16 atoms, 75 k-points): 14 s on 4 vCPUs (AMD EPYC).", "Our DFT code, HSE06 single point with band energies (16 atoms, 32 k-points, bands at 2 k-points): 30 s on 16 vCPUs (AMD EPYC).", "Our DFT code, r²SCAN single point with band energies (16 atoms, 108 k-points, bands at 4 k-points): 13 s on 4 vCPUs (AMD EPYC).", "Our DFT code, r²SCAN DFPT Γ-point phonons, permittivity and Born charges with their ground state (16 atoms, 75 k-points, further k-points of its own for the field's response): 26 s on 16 vCPUs (AMD EPYC).", "pydefect, finite-size charge corrections, 10 runs: 3 to 5 s each on 4 vCPUs (AMD EPYC), summing to 34 s.", "Its runs, timed or not, include those on the perfect crystal, and the semilocal search for the defect's structures."]}}